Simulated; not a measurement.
{"title": "Selective deposition: the packing of a layer of IMe [1,3-dimethylimidazol-2-ylidene] on amorphous HfO₂ with 6.7 OH per nm²", "series": [{"series": "Selective deposition: a layer of IMe [1,3-dimethylimidazol-2-ylidene] on each surface", "what_changes": "the surface"}, {"series": "Selective deposition: a layer of each inhibitor on amorphous HfO₂ with 6.7 OH per nm²", "what_changes": "the inhibitor"}], "layer": "a layer of C₅H₉N₂ from IMe, in place of some of the face's H", "equation": "IMe + H* → C₅H₉N₂*", "notation": "A star marks what is bound to the surface.", "method": {"slab": "The slab was cut from a glass that the learned potential PET-MAD-S 1.6 quenched from the melt, and that r²SCAN+rVV10 relaxed to zero stress. Its lower part is held, and carries three split water molecules. That potential placed the water, and annealed the slab, and r²SCAN+rVV10 then chose among several forms. For this record DFT relaxed all but the 49 held atoms of the slab's 105 (Hf₂₈H₁₄O₆₃), in a periodic cell of 11.05 by 10.82 Å at 92° (1.19 nm²) that is 30 Å high.", "dft": "Plane-wave PAW DFT, with a cutoff of 540 eV (around which the plane waves fade out), the Γ point alone, Gaussian smearing of 0.01 eV and a dipole correction. Each gas is one molecule in a box, at the same cutoff. Structures were converged on r²SCAN+rVV10's own forces, nearly always to 0.04 eV/Å, and to 0.1 unless a doubt says otherwise, by our optimiser, in which a learned potential only chooses the next point. Each energy is then a single point with a search for lower electronic states, magnetic ones included. The values in HSE06-D3(BJ), optB88-vdW, rev-vdW-DF2 and ωB97M-V are such single points on r²SCAN+rVV10's structures, and not those methods' own minima or saddles.", "form": "Its form is the product of a first reaction on the clean face: protonation of its carbene by the face's O–H. Our rule on r²SCAN+rVV10's rates picked it as the likeliest to last, of the forms that were calculated.", "search": "Molecules were added one at a time, from 177 starts in all, which the potential PET-MAD (PET-MAD-S 1.6, learned from r²SCAN without spin), with D3(BJ) added, relaxed and ranked. In that search each took the lowest site that was left, and the earlier ones kept theirs, though DFT may have preferred other sites at each coverage. The best were also annealed from 450 K with a second learned potential. At each listed coverage DFT took a few steps from the best few of each search, and relaxed the lowest. A lower packing may exist."}, "known_errors": ["This method's transition states missed our check against measurements: r²SCAN+rVV10 put 18 of 19, mostly of small molecules on silicon and metals, lower against the gas than experiments do, and was off by 0.38 eV on average (76% of their mean size, or 3.7 decades in a rate at 250 °C), and rev-vdW-DF2 by 0.30 eV (59%). A second check judged r²SCAN+rVV10's mean errors by pass marks that we fixed beforehand. Its measurements are mostly of small molecules, and its desorptions mostly of weakly bound ones, near 200 K. The 55 free-energy barriers to desorption from metals were 22% off, mostly too high, which passes, but is no better than guessing one value for all (rev-vdW-DF2 was 30% off, mostly too low, and misses). Without Au and Ag r²SCAN+rVV10's error is 32%, which would miss. The 31 on bare oxides and graphite were 18% off, which passes (rev-vdW-DF2 was 29% off, and misses). The 20 prefactors of desorption were 1.5 decades off, mostly too high, which only just passes, but is no better than guessing one value for all. The 16 free-energy barriers to a first reaction on metals were 26% off, mostly too low, which misses (rev-vdW-DF2 was 26% off, mostly too low, and misses). The 14 free-energy barriers to a layer's decomposition on metals were 51% off, mostly too high, which misses, and is no better than guessing one value for all (rev-vdW-DF2 was 50% off, and misses). The worst was four times too high, in a perfect layer that left its fragments no free site, and 3 more layers gave no value. The 10 chances that a precursor reacts at a collision were 4.2 decades off, too high in 8, which misses, and is no better than guessing one value for all (rev-vdW-DF2 was 4.0 decades off, too high in 8, and misses). About half of those references are our estimates from the dose that saturates a face, whereas the calculation is for its best site. The 12 chances that H₂ or CH₄ reacts at a collision with a metal were 1.6 decades off, too high in 12, which passes (rev-vdW-DF2 was 1.0 decades off, too high in 10, and passes). The 43 full layers' densities were 27% off, which misses. On metals the outcome was right for 42 of 43 molecules that react on heating, and 18 of 27 that leave whole, which misses. Another 5 of its slowest cases hadn't ended. No rate was checked for a precursor of Mo, Ru or Hf, on a native oxide, or for any precursor on a layer.", "Of 30 random early layers that were searched again, twice as hard and from another seed, 28 (nine on conductors) were compared in r²SCAN+rVV10, as the other two had since been given another form. The full layer's count changed in 10 (36%), by one molecule in seven and by two in three, so its density is rough. At the same coverage the mean energy of adding moved by 0.05 eV on average (4% of its mean size), either way. The first molecule's moved by over 0.1 eV in five, and by 0.69 eV (32%) at most.", "This is one patch of 1.2 nm² of one glass, whose sites differ from each other and from other patches'.", "Every molecule takes one form, that of the first on the clean face, and counts only if it lies about as close to the face as that. Later reactions, such as further bonds to the face or cross-links, are left out, as are the barriers to adding each molecule. The cell holds a whole number of molecules, so the density comes in steps of 0.84 per nm². A real layer has disorder and gaps that so small a cell can't show.", "Energies are electronic ones, extrapolated to no smearing, with no zero-point, thermal or entropy terms and no spin–orbit coupling. They hold for this slab and coverage, and the slab's size wasn't varied for this case.", "These are calculated steps on ideal slabs, and no forecast of whether or where a film grows, even where the methods agree. A rule that we built on such steps called 22 of 50 published cases of selective deposition rightly (44%), where always saying “no selectivity” gets 25."], "doubts": ["Some of these results are doubtful; see the notes after them."], "coverages": {"about": "An energy of adding is the equation's, for each molecule that was added since the row before, and is negative where that is favourable. Heights are those of each molecule's top atom above the clean face's four highest heavy atoms. The hidden share and the widest opening (a circle's diameter) are of the molecules' van der Waals spheres, seen from straight above. The spacing is the mean distance to the nearest molecule's foot. Charges are Bader's, for each molecule's largest fragment. All but the energies are r²SCAN+rVV10's.", "in_order": [{"molecules": 0, "per_nm2": 0.0, "protons_on_the_face": {"O–H": 8}, "dipole_e_Å": 0.45, "levels_from_the_vacuum_eV": {"highest_filled": -5.68, "lowest_empty": -1.4}}, {"molecules": 1, "per_nm2": 0.8, "is": "the full layer", "energy_of_adding_eV": {"r²SCAN+rVV10": -1.89, "rev-vdW-DF2": -1.8, "optB88-vdW": -2.07, "HSE06-D3(BJ)": -1.92, "ωB97M-V": -1.84}, "bonds_to_the_face": "none", "heights_Å": [2.0], "spacing_Å": 10.8, "hidden_share": 0.33, "widest_opening_Å": 7.9, "charge_e": 0.87, "protons_on_the_face": {"O–H": 7}, "dipole_e_Å": 1.06, "levels_from_the_vacuum_eV": {"highest_filled": -4.9, "lowest_empty": -1.46}}, {"molecules": 2, "per_nm2": 1.7, "is": "one more than the full layer", "bonds_to_the_face": "none", "heights_Å": [1.9, 4.1], "spacing_Å": 4.5, "hidden_share": 0.56, "widest_opening_Å": 5.0, "charge_e": 0.84, "protons_on_the_face": {"O–H": 6}, "dipole_e_Å": 1.71, "levels_from_the_vacuum_eV": {"highest_filled": -3.91, "lowest_empty": -0.85}}]}, "full_layer": {"criterion": "By our own criterion the layer is full once further molecules would each gain over 0.5 eV less than the first, on average. That is the least limit that we use.", "molecules": 1, "per_nm2": 0.8, "count_by_each_method_among_the_listed_coverages": {"r²SCAN+rVV10": 1, "rev-vdW-DF2": 1, "optB88-vdW": 1, "HSE06-D3(BJ)": 1, "ωB97M-V": 1}}, "values": [{"quantity": "the energy of adding the first molecule", "eV": {"r²SCAN+rVV10": -1.89, "rev-vdW-DF2": -1.8, "optB88-vdW": -2.07, "HSE06-D3(BJ)": -1.92, "ωB97M-V": -1.84}, "agreement": "The slab's 5 methods with dispersion agree on the sign, and span 0.27 eV, or 14% of r²SCAN+rVV10's value."}], "structure": {"about": "The full layer as r²SCAN+rVV10 relaxed it, in Å, without the hydrogens on carbon. The vacuum lies along +z.", "cell_in_the_plane": [[11.05, 0.0], [-0.3, 10.82]], "molecules": ["C -0.87 6.42 18.60; N -1.08 4.98 18.41; C -2.30 4.36 18.28; C -2.05 3.03 18.13; N -0.68 2.87 18.17; C 0.05 1.61 18.07; C -0.11 4.07 18.33"]}, "notes_on_the_results": {"doubts": ["The layer that we call full hides 33% of the face, not counting the face's own groups, and has an opening 7.9 Å wide. One more molecule can be added, and only our criterion on its energy stops the layer there."]}, "run_times": ["search for a layer's packing with the learned potential PET-MAD and D3(BJ), 4 runs (121 to 169 atoms): 349 to 551 s each on 32 vCPUs (AMD EPYC, Intel Xeon).", "r²SCAN+rVV10 relaxation, with the learned potential PET-MAD choosing the steps, 2 runs (105 atoms): 19 to 190 s each on 16 vCPUs (AMD EPYC, Intel Xeon).", "r²SCAN+rVV10 single point, with a search for lower electronic states, 5 runs (105 to 150 atoms): 105 to 289 s each on 16 vCPUs (AMD EPYC, Intel Xeon).", "anneals by molecular dynamics, and relaxations with a learned potential, and not DFT, 3 runs (120 to 150 atoms): 123 to 164 s each on one shared H100.", "r²SCAN+rVV10 start of a relaxation, with the learned potential PET-MAD choosing the steps, 15 runs (120 to 150 atoms): 55 to 410 s each on 16 vCPUs (AMD EPYC, Intel Xeon).", "r²SCAN+rVV10 relaxation of a molecule in the DFT code, with the learned potential PET-MAD choosing the steps (15 atoms): 32 s on 8 vCPUs (AMD EPYC).", "r²SCAN+rVV10 single point of a molecule in the DFT code, with a search for lower electronic states (15 atoms): 31 s on 8 vCPUs (AMD EPYC).", "rev-vdW-DF2 single point, with a search for lower electronic states, 4 runs (105 to 135 atoms): 43 to 202 s each on 16 vCPUs (AMD EPYC, Intel Xeon).", "optB88-vdW single point, with a search for lower electronic states, 4 runs (105 to 135 atoms): 46 to 208 s each on 16 vCPUs (AMD EPYC, Intel Xeon).", "HSE06-D3(BJ) single point, with a search for lower electronic states (105 atoms): 22 s on one H200.", "ωB97M-V single point, with a search for lower electronic states (105 atoms): 39 s on one H200.", "HSE06-D3(BJ) single point, with a search for lower electronic states, 3 runs (105 to 135 atoms): 19 to 21 s each on one H100.", "ωB97M-V single point, with a search for lower electronic states, 3 runs (105 to 135 atoms): 38 to 50 s each on one H100.", "rev-vdW-DF2 single point of a molecule in the DFT code, with a search for lower electronic states (15 atoms): 16 s on 8 vCPUs (AMD EPYC).", "optB88-vdW single point of a molecule in the DFT code, with a search for lower electronic states (15 atoms): 57 s on 8 vCPUs (Intel Xeon).", "HSE06-D3(BJ) single point of a molecule in the DFT code, with a search for lower electronic states (15 atoms): 72 s on 8 vCPUs (Intel Xeon).", "ωB97M-V single point of a molecule in the DFT code, with a search for lower electronic states (15 atoms): 153 s on 8 vCPUs (Intel Xeon)."]}